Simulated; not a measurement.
{"formula": "TaFeIrZn", "space_group": "F-43m", "property": "relaxed structure and formation energy", "method": {"name": "r²SCAN", "program": "dft", "known_error": "On magnetic metals in our tests, it missed measured formation enthalpies by 0.08 eV per atom and volumes by 2% on average. Its competing phases and elements may have used any of our builds. Put on one zero, their energies agreed within 0.13 meV per atom in nine of ten, but about one magnetic run in fifty ended in another state."}, "notes": ["A learned potential took the relaxation's first steps, and DFT finished it. No distortion of lower symmetry was looked for, except any that an order of spins or orbitals brings, so the crystal may be unstable against one.", "The values with spin–orbit coupling rest on a further run, with no atom moved and the spins started along c. All the others leave it out.", "The hull is built from a list of measured and predicted phases of these elements, in the same method. Most of those were relaxed by a learned potential and then loosely by DFT, which in a few left the potential's cell as it was.", "In our tests the cohesive energies of 22 transition metals missed by 0.4 eV per atom on average, and a compound carries its elements' errors in proportion.", "The states at the Fermi level are averaged over about 0.1 eV.", "Our list of phases has no other structure of this formula, so none was compared.", "r²SCAN puts the magnetic metals Cr, Fe and Co too low in energy beside many of their compounds, so one that has been made can seem unstable, most of all where that element is among its competing phases. In our tests, the formation energies of CoSb, Co₂P, Zr₂Co, HfCo₂, FeGe, FeSi and Cr₃Si lay about 0.1 to 0.2 eV per atom above measured ones, but those of Pt's alloys with Cr or Fe (CrPt₃, FePt, FePt₃ and Fe₃Pt) lay about as far below.", "r²SCAN can give a metal moments that are too large, or that the real one lacks, and can choose the wrong order."], "caution": "Some of these results are doubtful; see the notes after them.", "values": {"formation_energy_eV_per_atom": -0.32, "energy_above_hull_meV_per_atom": 61, "cohesive_energy_eV_per_atom": 5.62, "band_gap_eV": 0.0, "states_at_fermi_level_per_eV_per_atom": 0.72, "unenhanced_sommerfeld_coefficient_mJ_per_K2_per_mol_of_atoms": 1.7, "density_g_per_cm3": 14.4, "volume_Å3_per_atom": 14.25, "magnetic_order": "antiferromagnetic", "kind_of_order_is_decided_in_this_method": true, "net_moment_μB_per_formula_unit": 0.0, "formation_energy_with_spin_orbit_eV_per_atom": -0.325, "band_gap_with_spin_orbit_eV": 0.0, "states_at_fermi_level_with_spin_orbit_per_eV_per_atom": 0.68, "dimensions_of_bonding": 3, "is_polar": false, "nearest_neighbours_Å": {"Fe–Zn": 2.65, "Ta–Fe": 2.65, "Ta–Ir": 2.65}, "neighbours": {"Ta": "4 Fe at 2.65 Å, 4 Ir at 2.65 Å and 6 Zn at 3.05 Å", "Fe": "4 Zn at 2.65 Å, 4 Ta at 2.65 Å and 6 Ir at 3.05 Å", "Ir": "4 Ta at 2.65 Å, 4 Zn at 2.65 Å and 6 Fe at 3.05 Å", "Zn": "4 Fe at 2.65 Å, 4 Ir at 2.65 Å and 6 Ta at 3.05 Å"}, "lowest_mixture_of_other_formulas": [{"formula": "TaIrZn", "space_group": "Cmcm", "share_of_atoms": 0.75, "formation_energy_eV_per_atom": -0.508, "structure_is_from": "Alexandria"}, {"formula": "Fe", "share_of_atoms": 0.25}], "energy_above_that_mixture_meV_per_atom": 61}, "structure": {"cell": {"a": 6.109}, "sites": [["Ta", "4a", 0, 0, 0], ["Fe", "4c", 0.25, 0.25, 0.25], ["Ir", "4d", 0.75, 0.75, 0.75], ["Zn", "4b", 0.5, 0.5, 0.5]], "relaxed_in": "r²SCAN", "before_relaxation": {"source": "a calculated one from the Open Quantum Materials Database", "space_group": "F-43m", "cell": {"a": 6.089}, "sites": [["Ta", "4a", 0, 0, 0], ["Fe", "4c", 0.25, 0.25, 0.25], ["Ir", "4d", 0.75, 0.75, 0.75], ["Zn", "4b", 0.5, 0.5, 0.5]]}}, "notes_on_the_results": {"notes": ["The formation energy is relative to bcc Ta, ferromagnetic bcc Fe, fcc Ir and hcp Zn.", "In its magnetic order, a distortion strains the crystal by up to 1.4%, which is averaged out in the structure that is given."]}, "run_times": {"relaxation_and_ground_state": ["The learned potential PET-OMat, first guess at the structure, which DFT may not use (4 atoms): 8 s on 4 vCPUs (AMD EPYC).", "r²SCAN single point, 8 runs: from 5 s (4 atoms, 1,024 k-points, light settings) to 52 s (8 atoms, 768 k-points, spin-polarised) on 4 vCPUs (AMD EPYC), summing to 2.0 min.", "r²SCAN relaxation, 6 runs (4 atoms): from 14 s (16×16×16 k-mesh, 2 steps) to 20 s (9×9×9 k-mesh, spin-polarised, 5 steps) on 4 vCPUs (AMD EPYC), summing to 1.8 min.", "r²SCAN relaxation, 3 runs (spin-polarised): from 11 s (4 atoms, 16×16×16 k-mesh, 5 steps) to 18 s (8 atoms, 294 k-points, 6 steps) on 16 vCPUs (AMD EPYC), summing to 43 s.", "r²SCAN single point, 3 runs (spin-polarised, light settings): from 14 s (4 atoms, 9×9×9 k-mesh) to 56 s (8 atoms, 512 k-points) on 4 vCPUs (AMD EPYC), summing to 92 s.", "r²SCAN single point with band energies (8 atoms, 768 k-points, bands at 193 k-points, spin-polarised): 23 s on 16 vCPUs (AMD EPYC).", "r²SCAN single point with density of states (8 atoms, 245 k-points, 1,960-point k-mesh for the density of states, spin-polarised): 20 s on 16 vCPUs (AMD EPYC).", "r²SCAN+SOC single point with density of states (8 atoms, 245 k-points, 1,960-point k-mesh for the density of states): 33 s on 16 vCPUs (AMD EPYC).", "Together these used 54 vCPU-minutes."]}}